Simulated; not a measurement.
{"formula": "ZnSO4", "space_group": "Pnma", "property": "elastic stiffness", "method": {"name": "r²SCAN, from the stresses under strains of about 1% with the atoms relaxed, at 0 K", "program": "dft", "known_error": "In our tests of r²SCAN on semiconductors and insulators without moments, the bulk modulus was typically 6% from the measured one (167 crystals), and the shear modulus 4%, mostly too high (57)."}, "notes": ["The constants are the independent ones, in Voigt's notation, with x along a and y in the plane of a and b.", "The first three moduli are a polycrystal's, as Hill's means of Reuss's and Voigt's bounds, and they give the sound speeds and the Debye temperature. The hydrostatic bulk modulus is a single crystal's, in the limit of zero pressure. The minimum conductivity is Cahill's estimate of what vibrations alone would carry in the same solid fully disordered, at high temperature, and isn't the crystal's.", "An elastically stable crystal can still have unstable vibrations.", "The remaining notes are on the crystal's structure and ground state.", "The gap in r²SCAN is typically 20 to 30% too narrow, by our tests."], "values": {"bulk_modulus_GPa": 80.5, "shear_modulus_GPa": 39.0, "young_modulus_GPa": 101, "poisson_ratio": 0.29, "elastically_stable": true, "elastic_constants_GPa": {"C11": 184, "C12": 55.0, "C13": 70.9, "C22": 112, "C23": 39.6, "C33": 128, "C44": 28.4, "C55": 46.7, "C66": 38.8}, "density_g_per_cm3": 3.91, "hydrostatic_bulk_modulus_GPa": 77.1, "bulk_modulus_bounds_GPa": [77.1, 83.8], "shear_modulus_bounds_GPa": [38.2, 39.9], "universal_anisotropy_index": 0.32, "bulk_over_shear_modulus": 2.06, "young_moduli_along_x_y_z_GPa": [133, 91.9, 96.9], "linear_compressibilities_along_x_y_z_per_TPa": [1.62, 6.4, 4.94], "longitudinal_sound_speed_km_per_s": 5.82, "transverse_sound_speed_km_per_s": 3.16, "mean_sound_speed_km_per_s": 3.52, "debye_temperature_K": 466, "minimum_lattice_thermal_conductivity_W_per_m_K": 1.3}, "measured": ["Measured: density 3.883 g/cm³ (zinkosite, 298 K).", "Measured: density 3.8 g/cm³ (orthorhombic, 298 K)."], "structure": {"cell": {"a": 8.615, "b": 6.678, "c": 4.763}, "sites": [["Zn", "4a", 0, 0, 0], ["S", "4c", 0.1785, 0.25, 0.4709], ["O", "4c", 0.1261, 0.25, 0.7676], ["O", "4c", 0.353, 0.25, 0.453], ["O", "8d", 0.125, 0.0663, 0.3331]], "relaxed_in": "r²SCAN", "starting_structure": "a measured one from the Crystallography Open Database"}, "ground_state": {"method": "r²SCAN", "program": "dft", "energy_above_hull_meV_per_atom": 0, "magnetic_order": "none"}, "run_times": {"this_property": ["r²SCAN relaxation in a fixed cell for the elastic constants, 7 runs (24 atoms, 72 k-points): from 6 s (1 step) to 19 s (6 steps) on 16 vCPUs (AMD EPYC), summing to 1.7 min."]}}